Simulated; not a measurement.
{"formula": "Zn4TeSe3", "space_group": "R3m", "property": "refractive index and optical absorption", "method": {"name": "r²SCAN with spin–orbit coupling, by independent particles, with the shift that would give HSE06's gap without the coupling, and without excitons, local fields or phonons", "program": "dft", "known_error": "In our tests it missed 15 measured gaps of compounds of Tl, Pb or Bi by 0.4 eV on average, mostly too low, and eight refractive indices were 4% too high."}, "notes": ["Each transition is smeared by 0.1 eV, which limits how well an onset is placed.", "The onsets share the error of HSE06's gap. In our tests on 150 semiconductors to which it gave 1 to 4 eV, HSE06 missed the measured gap by 0.3 eV on average, and was up to about 1 eV too narrow in ionic ones.", "The remaining notes are on the crystal's structure and ground state.", "Without spin–orbit coupling, a narrow gap in r²SCAN+rVV10 of a compound of Sb, Te, Hg or Tl can be too wide as well as too narrow.", "With spin–orbit coupling a gap in r²SCAN+rVV10 is usually too narrow, so it needn't be nearer the real one than the gap without."], "caution": "Some of these results are doubtful; see the notes after them.", "structure": {"cell": {"a": 4.069, "c": 39.845}, "sites": [["Zn", "3a", 0, 0, 0], ["Zn", "3a", 0, 0, 0.2418], ["Zn", "3a", 0, 0, 0.4942], ["Zn", "3a", 0, 0, 0.7469], ["Te", "3a", 0, 0, 0.3076], ["Se", "3a", 0, 0, 0.061], ["Se", "3a", 0, 0, 0.5556], ["Se", "3a", 0, 0, 0.8083]], "relaxed_in": "r²SCAN+rVV10", "starting_structure": "a calculated one from the Alexandria database"}, "values": {"refractive_index_at_long_wavelengths": 2.56, "electronic_permittivity": 6.53, "refractive_index_at_589_nm": 2.74, "refractive_index_at_589_nm_by_polarisation": {"across c": 2.72, "along c": 2.76}, "birefringence_at_long_wavelengths": 0.005, "birefringence_at_589_nm": 0.04, "abbe_number": null, "onset_of_direct_absorption_at_1_per_μm_eV": 2.0, "onset_above_band_gap_eV": 0.74, "onset_of_direct_absorption_at_10_per_μm_eV": 3.6, "direct_absorption_at_589_nm_per_μm": 1.9, "efficiency_of_an_ideal_solar_cell_0.5_μm_thick_by_direct_absorption_percent": 16.3}, "ground_state": {"method": "r²SCAN+rVV10", "program": "dft", "energy_above_hull_meV_per_atom": 23, "magnetic_order": "none"}, "notes_on_the_results": {"notes": ["Every transition is moved up by 0.47 eV, which without the coupling would make the least direct gap 1.52 eV, as in HSE06. The coupling narrows r²SCAN's least direct gap by 0.27 eV, to 0.78 eV, which the shift makes 1.26 eV. It narrows r²SCAN's band gap by 0.27 eV, and the same change turns the 1.52 eV in HSE06 into 1.26 eV.", "Direct absorption that is under 1 per μm, but can still matter in a thick piece, begins at the least direct gap of 1.26 eV. The absorption at 589 nm is rough: near that height above the edge, a sum on this k-mesh without the coupling is up to 40% off the converged absorption. The absorption that is given below without the coupling is the converged one.", "The polarisations' onsets lie close together: their spread, from where one reaches 1 per μm to where all do, is 0.03 eV.", "Up to 8 eV, the mean ε₂, smoothed, has a peak of 17 at 6.1 eV.", "Light of 589 nm lies above the direct gap, so the index there is the real part of a complex one, which we haven't tested and which can change fast with the wavelength. The mean index rises by 0.1660 from 656 to 486 nm, for an Abbe number of 10.4, which doesn't count, since the crystal absorbs at or near those wavelengths.", "Sunlight (AM1.5G) offers 37.3 mA/cm² above the band gap of 1.26 eV, of which a film 500 nm thick on a mirror, with no reflection at its front, absorbs 18.8. With only the radiative loss of a perfect absorber with that gap, a film's efficiency would be 16.3%.", "Without the coupling, by the same functional and shift, absorption would reach 1 per μm at 2.14 eV, which is 0.62 eV above its band gap of 1.52 eV; at 589 nm the absorption would be 0.67 per μm and the index 2.76; a film's efficiency would be 17.7%."]}, "run_times": {"this_property": ["r²SCAN single point, 2 runs (8 atoms): 5 s (64 k-points) and 13 s (256 k-points) on 4 vCPUs (AMD EPYC).", "r²SCAN single point with band energies, 2 runs (8 atoms, 64 k-points): 6 s (bands at 3 k-points) and 16 s (bands at 48 k-points) on 4 vCPUs (AMD EPYC).", "HSE06 single point (8 atoms, 100 k-points): 37 s on 16 vCPUs (AMD EPYC).", "r²SCAN+SOC single point with band energies (8 atoms, 64 k-points, with a search for the band edges): 54 s on 16 vCPUs (AMD EPYC).", "r²SCAN+SOC single point with independent-particle optics (8 atoms, 256 k-points, 2,048-point k-mesh for the optics, 72 empty bands): 12 min on 16 vCPUs (AMD EPYC).", "r²SCAN single point with independent-particle optics (8 atoms, 256 k-points, 2,048-point k-mesh for the optics, 36 empty bands): 1.7 min on 16 vCPUs (Intel Xeon).", "r²SCAN single point with independent-particle optics (8 atoms, 98 k-points, 36 empty bands): 8.4 min on 4 vCPUs (AMD EPYC).", "Together these used 4.7 vCPU-hours."]}}